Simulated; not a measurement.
{"formula": "ScIn(AsO4)2", "space_group": "I-4m2", "property": "electric field gradients and quadrupole couplings", "method": {"name": "r²SCAN", "program": "dft", "known_error": "In our tests on 74 crystals, 83 quadrupole couplings of various elements lay typically 10% from the measured ones, and within 25% four times in five, though small ones can be far off."}, "notes": ["The gradients are for atoms at rest. Vzz is the tensor's principal value of largest size. A coupling is the size of eQVzz/h, for the isotope's tabulated quadrupole moment Q (Stone, IAEA, INDC(NDS)-0833, 2021). A site's number counts its element's sites in the structure's order.", "Spin–orbit coupling is left out, which can move the gradients at and beside In. In our tests it moved some heavy elements' by next to nothing, and Bi's in Bi₂Se₃ by over half.", "The remaining notes are on the crystal's structure and ground state.", "The gap in r²SCAN is typically 20 to 30% too narrow, by our tests."], "values": {"sites": {"Sc": {"Vzz_1e21_V_per_m2": 0.78, "asymmetry": 0.0, "isotope": "45Sc", "quadrupole_coupling_size_MHz": 4.16, "highest_NQR_line_MHz": 0.892}, "In": {"Vzz_1e21_V_per_m2": 2.45, "asymmetry": 0.0, "isotope": "115In", "quadrupole_coupling_size_MHz": 45.7, "highest_NQR_line_MHz": 7.61}, "As1": {"Vzz_1e21_V_per_m2": -4.07, "asymmetry": 0.0, "Vzz_axis": "along c", "isotope": "75As", "quadrupole_coupling_size_MHz": 30.6, "highest_NQR_line_MHz": 15.3}, "As2": {"Vzz_1e21_V_per_m2": -2.8, "asymmetry": 0.0, "Vzz_axis": "along c", "isotope": "75As", "quadrupole_coupling_size_MHz": 21.1, "highest_NQR_line_MHz": 10.5}, "O1": {"Vzz_1e21_V_per_m2": 13.3, "asymmetry": 0.35, "isotope": "17O", "quadrupole_coupling_size_MHz": 8.25, "highest_NQR_line_MHz": 2.42}, "O2": {"Vzz_1e21_V_per_m2": 12.9, "asymmetry": 0.3, "isotope": "17O", "quadrupole_coupling_size_MHz": 7.97, "highest_NQR_line_MHz": 2.35}}}, "structure": {"cell": {"a": 6.783, "c": 6.158}, "sites": [["Sc", "2a", 0, 0, 0], ["In", "2c", 0, 0.5, 0.25], ["As", "2b", 0, 0, 0.5], ["As", "2d", 0, 0.5, 0.75], ["O", "8i", 0.1831, 0, 0.6855], ["O", "8i", 0.3123, 0, 0.0701]], "relaxed_in": "r²SCAN", "starting_structure": "a calculated one from the Alexandria database"}, "ground_state": {"method": "r²SCAN", "program": "dft", "energy_above_hull_meV_per_atom": 15, "magnetic_order": "none"}, "notes_on_the_results": {"notes": ["By Löwdin's projections, As1's p orbital along the axis of Vzz holds 0.65 electrons, and the two across it 0.68 each on average; As2's p orbital along the axis of Vzz holds 0.64 electrons, and the two across it 0.68 each on average. These counts move charge from anions to cations, so they compare only between sites with like neighbours, and to about 0.03 electron. In our tests an imbalance of under 0.2 electron followed the gradient poorly."]}, "run_times": {"this_property": ["r²SCAN single point with electric field gradients (12 atoms, 256 k-points): 12 s on 4 vCPUs (AMD EPYC).", "r²SCAN single point (12 atoms, 256 k-points): 14 s on 4 vCPUs (AMD EPYC).", "Together these used 1.7 vCPU-minutes."]}}